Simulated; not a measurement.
{"material": "amorphous Si₇₇H₁₂N₁₁ at 2.346 g/cm³", "nominal_atomic_percent": {"H": 12.0, "N": 11.0, "Si": 77.0}, "how_its_cells_were_made": "Learned potentials (NEPs) cooled 6 melts of about 109 atoms (starting temperature 2600 to 3100 K) at 5.7 to 26 K/ps, at the stated density. Of several coolings of each, the amorphous one of lowest energy was annealed by the learned potential PET-MAD. The amorphous ones were 4 from NEP89 and 2 from the NEP fitted to PBEsol. VASP, in r²SCAN+rVV10 without spin, then relaxed each glass's atoms at 0 K. Springs hindered gas molecules from forming while it was hot. The density is an input. So fast a quench leaves far more dangling bonds than a real film has, and the composition may really crystallise or unmix.", "cell": "Number 4 of 6. One cell's values scatter about the glass's.", "atoms_in_the_cell": {"H": 12, "N": 12, "Si": 82}, "structure": {"method": "A learned potential's quench, last relaxed in r²SCAN+rVV10 by our DFT code.", "cubic_cell_side_angstrom": 12.068, "positions_angstrom": {"H": [[10.81, 11.76, 6.31], [2.81, 2.01, 4.66], [7.6, 7.97, 2.68], [5.29, 3.32, 0.91], [3.08, 1.79, 6.98], [4.54, 9.14, 10.26], [1.73, 5.48, 8.18], [9.98, 9.33, 11.59], [3.64, 1.18, 2.72], [9.83, 2.91, 9.76], [9.15, 5.4, 9.71], [5.64, 1.26, 1.36]], "N": [[2.01, 11.77, 5.7], [1.85, 11.63, 1.2], [4.23, 11.37, 11.79], [3.12, 10.76, 8.11], [1.9, 10.72, 10.7], [3.28, 1.97, 0.28], [3.39, 1.02, 9.81], [1.04, 0.04, 8.41], [0.51, 1.62, 11.85], [0.81, 9.54, 6.96], [3.48, 9.16, 0.58], [1.38, 1.58, 2.46]], "Si": [[10.88, 11.91, 2.34], [2.46, 11.71, 9.4], [4.3, 0.93, 11.31], [7.84, 11.51, 2.6], [12.01, 1.4, 8.57], [4.7, 10.44, 7.42], [6.89, 3.67, 10.62], [5.66, 6.86, 1.01], [1.66, 11.03, 7.2], [2.36, 6.6, 2.83], [10.93, 6.54, 10.89], [9.59, 3.14, 3.57], [10.43, 10.12, 10.39], [0.72, 2.62, 10.42], [6.54, 0.51, 8.91], [8.76, 9.54, 6.48], [9.27, 0.82, 3.79], [5.37, 0.07, 5.9], [3.33, 6.92, 6.24], [8.55, 5.31, 3.58], [10.24, 8.93, 4.65], [11.7, 5.62, 5.13], [9.35, 11.91, 5.95], [2.05, 10.62, 4.34], [9.39, 8.86, 8.67], [10.4, 6.81, 3.62], [4.02, 5.61, 11.92], [2.39, 6.75, 8.73], [3.18, 4.34, 3.0], [7.03, 7.82, 6.4], [9.72, 1.53, 9.18], [6.3, 1.88, 7.0], [6.7, 5.07, 2.18], [5.79, 11.39, 3.73], [6.54, 1.4, 11.03], [2.71, 10.66, 0.16], [2.92, 2.71, 9.6], [4.85, 9.74, 11.59], [8.08, 4.52, 0.38], [0.81, 8.46, 8.36], [4.2, 9.64, 3.81], [12.01, 4.49, 1.34], [6.66, 6.9, 8.55], [7.66, 5.58, 5.68], [4.65, 4.27, 10.17], [2.05, 6.35, 11.08], [3.21, 0.95, 5.61], [0.11, 6.75, 1.99], [0.48, 9.09, 5.27], [4.57, 5.89, 8.5], [7.95, 4.9, 8.95], [8.96, 4.16, 7.0], [1.46, 7.0, 4.95], [2.49, 3.33, 7.34], [7.09, 9.6, 11.93], [7.71, 8.14, 10.2], [1.16, 3.2, 2.99], [4.85, 8.63, 5.86], [0.62, 9.6, 10.42], [0.35, 4.77, 11.13], [10.97, 1.26, 0.42], [11.69, 3.36, 4.68], [4.08, 4.79, 6.48], [5.39, 3.54, 3.49], [9.61, 9.95, 2.6], [7.71, 11.86, 0.2], [8.34, 8.35, 1.42], [6.59, 10.33, 8.77], [0.19, 3.11, 6.96], [5.12, 1.3, 2.75], [1.81, 1.27, 0.82], [9.64, 0.12, 11.0], [6.0, 3.89, 5.71], [8.78, 6.7, 11.84], [1.08, 11.94, 2.72], [3.82, 3.54, 0.88], [8.6, 1.73, 7.15], [10.99, 7.1, 8.62], [11.04, 5.16, 7.28], [9.97, 3.29, 1.24], [0.5, 7.83, 11.95], [3.91, 8.18, 1.96]]}}, "density": {"method": "It's an input.", "g_per_cm3": 2.35}, "pressure": {"method": "The static pressure at that density, in r²SCAN+rVV10 by our DFT code.", "known_error": "It was within 1.5 GPa of VASP's in 19 films. It depends on the quench, and isn't a prediction of a deposited film's stress.", "gpa": 1.7}, "thermal_conductivity": {"method": "Calculated by the harmonic theory of Allen and Feldman, in r²SCAN+rVV10 without spin, by our plane-wave PAW DFT code. That relaxed the cell's atoms again at its volume, to 0.003 eV/Å, and found its force constants by perturbation theory, at 500 eV and the k-point (¼, ¼, ¼). They were interpolated to 4×4×4 wavevectors. The long-ranged forces of the Born charges are left out in this cell, where the filled and empty levels at that k-point, which may be a defect's, lie within 0.5 eV, and the levels there are smeared by 0.05 eV. A mode's diffusivity sums its couplings to the others by the heat flux, and we gave that sum's delta function a Gaussian's standard deviation of 1.2 meV, which is four spacings of the lower half of the modes. The modes have Bose–Einstein statistics, and the structure is frozen at every temperature. Anharmonicity, the long free paths of sound waves, any electrons' heat and a film's interfaces are left out.", "known_error": "It failed its check, and can read far too low. For 17 films of silicon nitride, silicon and carbon at room temperature, it gave a median 0.7 of the measured value, and 0.4 to 1.0 for eight in ten. It told them apart no better than one constant does. Hydrogenated silicon came out at a third of the measured value, and a bulk diamond-like carbon at under a tenth. Three carbon films read 0.8 to 1.5 at room temperature, and 0.4 to 0.9 at 100 K.", "cautions": ["Some of these results are doubtful; see the notes after them."], "at_300_k_w_per_m_k": 0.701, "along_x_y_and_z_at_300_k_w_per_m_k": [0.655, 0.768, 0.681], "by_temperature_w_per_m_k": {"100 K": 0.402, "150 K": 0.538, "200 K": 0.62, "250 K": 0.67, "300 K": 0.701, "400 K": 0.737, "500 K": 0.756, "600 K": 0.766}, "notes_on_the_results": {"cautions": ["In this cell, halving or doubling the Gaussian changes the value at 100 K by 15%."]}}, "run_times": ["r²SCAN+rVV10 relaxation, perturbation theory and Allen–Feldman sums in our DFT code (106 atoms): 657 s on 16 vCPUs (AMD EPYC)."]}